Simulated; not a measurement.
{"formula": "Sc4RuAl3", "space_group": "P4/mmm", "property": "electric field gradients and quadrupole couplings", "method": {"name": "r²SCAN", "program": "dft", "known_error": "In our tests on 74 crystals, 83 quadrupole couplings of various elements lay typically 10% from the measured ones, and within 25% four times in five, though small ones can be far off."}, "notes": ["The gradients are for atoms at rest. Vzz is the tensor's principal value of largest size. A coupling is the size of eQVzz/h, for the isotope's tabulated quadrupole moment Q (Stone, IAEA, INDC(NDS)-0833, 2021). A site's number counts its element's sites in the structure's order."], "caution": "Some of these results are doubtful; see the notes after them.", "structure": {"cell": {"a": 3.308, "c": 13.53}, "sites": [["Sc", "2g", 0, 0, 0.1103], ["Sc", "2g", 0, 0, 0.3692], ["Ru", "1c", 0.5, 0.5, 0], ["Al", "1d", 0.5, 0.5, 0.5], ["Al", "2h", 0.5, 0.5, 0.2389]], "relaxed_in": "r²SCAN", "starting_structure": "a calculated one from the Alexandria database"}, "values": {"sites": {"Sc1": {"Vzz_1e21_V_per_m2": 1.29, "asymmetry": 0.0, "isotope": "45Sc", "quadrupole_coupling_size_MHz": 6.89, "highest_NQR_line_MHz": 1.48}, "Sc2": {"Vzz_1e21_V_per_m2": 0.13, "asymmetry": 0.0, "isotope": "45Sc", "quadrupole_coupling_size_MHz": 0.706, "highest_NQR_line_MHz": 0.151}, "Ru": {"Vzz_1e21_V_per_m2": 0.85, "asymmetry": 0.0, "isotope": "101Ru", "quadrupole_coupling_size_MHz": 9.4, "highest_NQR_line_MHz": 2.82}, "Al1": {"Vzz_1e21_V_per_m2": -0.57, "asymmetry": 0.0, "Vzz_axis": "along c", "isotope": "27Al", "quadrupole_coupling_size_MHz": 2.01, "highest_NQR_line_MHz": 0.604}, "Al2": {"Vzz_1e21_V_per_m2": -0.36, "asymmetry": 0.0, "Vzz_axis": "along c (towards a neighbouring Ru)", "isotope": "27Al", "quadrupole_coupling_size_MHz": 1.27, "highest_NQR_line_MHz": 0.38}}}, "ground_state": {"method": "r²SCAN", "program": "dft", "energy_above_hull_meV_per_atom": 2, "magnetic_order": "none"}, "notes_on_the_results": {"notes": ["By Löwdin's projections, Al1's p orbital along the axis of Vzz holds 0.88 electrons, and the two across it 0.83 each on average; Al2's p orbital along the axis of Vzz holds 0.90 electrons, and the two across it 0.83 each on average. These counts move charge from anions to cations, so they compare only between sites with like neighbours, and to about 0.03 electron. In our tests an imbalance of under 0.2 electron followed the gradient poorly.", "At Sc1, Sc2 and Ru, a coarser mesh of k-points may change the gradient by up to a quarter, or by 0.04 × 10²¹ V/m² where it is small."]}, "run_times": {"this_property": ["r²SCAN single point with electric field gradients (8 atoms, 2,592 k-points): 13 s on 16 vCPUs (AMD EPYC).", "r²SCAN single point with electric field gradients (8 atoms, 1,350 k-points): 23 s on 4 vCPUs (AMD EPYC).", "r²SCAN single point (8 atoms, 576 k-points): 12 s on 4 vCPUs (AMD EPYC).", "Together these used 5.8 vCPU-minutes."]}}